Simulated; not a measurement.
{"material": "amorphous Mg₀.₉Hf₀.₁O₀.₆₇N₀.₂₉ on GaN", "family": "amorphous insulators on GaN and silicon carbide", "design": {"channel": "GaN", "host": "Mg", "guest": "Hf", "share": 0.1, "nitrogen": 0.3}, "what": "one cell of amorphous Mg₀.₉Hf₀.₁O₀.₆₇N₀.₂₉", "formula": "Hf7Mg62N20O46", "method": "Quenched from the melt with the learned potential PET-MAD, which also gave the vibrations, and relaxed with its cell in r²SCAN (our DFT code). The gap with vibrations is from one snapshot, so its difference from the gap at rest is noisy. A gap is at Γ. It passes over one filled level for every 20 anions, and up to as many empty ones that are spread over fewer than ten atoms. The optical permittivity is from r²SCAN in VASP.", "check_against_measurements": {"summary": "Barriers for holes were compared with 18 photoemission values from three groups, mostly of simple oxides on GaN. A change of insulator within one group's values was 0.63 eV off, against 1.03 eV for predicting no change, but among the metal oxides alone it was hardly better than predicting no change. Barriers for electrons failed the same check (1.6 eV off, no better than no change), and oxynitrides, the interface's own dipole and the other properties are unchecked.", "properties": {"barrier for holes": {"bar": "missed, with an error in a change of 0.63 eV, where 0.5 was allowed and predicting no change gives 1.03", "least_change_taken_as_resolved": "0.65 eV"}}, "failed": {"barrier for electrons": "an error in a change of 1.63 eV, against a bar of 0.50 and 1.60 for predicting no change"}}, "known_limit": "Against 12 measured cases on GaN and SiC, ten of this method's conduction edges were within about 0.8 eV, as often high as low. MgO's was about 3 eV too low, and that of an oxide of Al and Ti 1.5 eV too high. So a change in the barrier for electrons between insulators was no better than predicting none.", "caveats": ["By our own rule, a cell is partly crystallised if its cations' strongest Bragg peak is over half a perfect crystal's. Glassy ones have 0.15 to 0.4 of it, and some lie between.", "The hybrid's gaps of these glasses can miss those of real films by about 2 eV either way. Silica's is 9.9 eV against a measured 8.9 (Afanas'ev and Stesmans, 2000), and MgO's barriers on GaN are 2.3 eV for holes and 0.1 for electrons, against a measured 1.2 and 2.8 (Supardan and colleagues, 2019)."], "quench_ps": 13.8, "partly_crystallised": false, "density_g_cm3": 3.788, "optical_permittivity_zz": 3.689, "gap_ev": {"r2scan": 2.243, "hse06": 2.943, "dielectric_dependent_pbe0": 3.82, "dielectric_dependent_pbe0_with_vibrations": 3.566}, "cations": {"Hf": {"anions_around": 5.286, "median_bond_angstrom": 2.097}, "Mg": {"anions_around": 4.323, "median_bond_angstrom": 2.053}}, "largest_force_left_ev_angstrom": 0.05, "structure_from_learned_potential": {"lattice_angstrom": [[11.819, 0.0, 0.0], [0.0, 11.819, 0.0], [0.0, 0.0, 11.819]], "sites_fractional": [["O", 0.2134, 0.2248, 0.8457], ["O", 0.0825, 0.8563, 0.5754], ["N", 0.4561, 0.2329, 0.7018], ["Mg", 0.4339, 0.4353, 0.3795], ["O", 0.5097, 0.376, 0.5171], ["Mg", 0.5098, 0.8428, 0.5959], ["Mg", 0.0331, 0.7036, 0.5316], ["O", 0.5831, 0.5326, 0.0922], ["O", 0.3809, 0.1685, 0.143], ["O", 0.6456, 0.7762, 0.0157], ["Mg", 0.5699, 0.2886, 0.8348], ["Mg", 0.0611, 0.2872, 0.8606], ["Mg", 0.6587, 0.8368, 0.4039], ["O", 0.3558, 0.585, 0.3878], ["Mg", 0.3215, 0.2413, 0.9735], ["Mg", 0.9418, 0.0728, 0.7148], ["O", 0.5622, 0.131, 0.367], ["Hf", 0.2441, 0.9448, 0.5552], ["Mg", 0.7036, 0.9731, 0.672], ["Mg", 0.0967, 0.2005, 0.0886], ["Hf", 0.4068, 0.0675, 0.7514], ["O", 0.3761, 0.0616, 0.5566], ["Mg", 0.0554, 0.6695, 0.9187], ["O", 0.8892, 0.7099, 0.9038], ["O", 0.2697, 0.8945, 0.1304], ["Mg", 0.7188, 0.0786, 0.4626], ["N", 0.8749, 0.9443, 0.0527], ["O", 0.5846, 0.5134, 0.3346], ["Mg", 0.9681, 0.0665, 0.9699], ["O", 0.8573, 0.6462, 0.1467], ["O", 0.1284, 0.1867, 0.253], ["N", 0.258, 0.9693, 0.7408], ["Mg", 0.8263, 0.254, 0.8475], ["N", 0.273, 0.9207, 0.3852], ["Mg", 0.8919, 0.877, 0.8856], ["O", 0.5269, 0.9064, 0.3009], ["Mg", 0.9738, 0.4443, 0.7291], ["Mg", 0.9515, 0.3804, 0.0884], ["Mg", 0.3386, 0.5838, 0.1938], ["Mg", 0.7244, 0.0186, 0.9833], ["Mg", 0.0396, 0.648, 0.1635], ["Mg", 0.8585, 0.9424, 0.2267], ["Mg", 0.17, 0.469, 0.9926], ["N", 0.8224, 0.507, 0.3485], ["O", 0.2093, 0.6888, 0.2295], ["Hf", 0.8501, 0.6782, 0.3203], ["Mg", 0.1279, 0.8263, 0.3229], ["N", 0.5201, 0.9374, 0.7444], ["O", 0.9549, 0.6079, 0.6474], ["O", 0.0238, 0.5273, 0.0434], ["O", 0.7872, 0.737, 0.4676], ["N", 0.1353, 0.4359, 0.3218], ["O", 0.1405, 0.0581, 0.0251], ["Mg", 0.8416, 0.2477, 0.5963], ["N", 0.6603, 0.7081, 0.7302], ["Mg", 0.4552, 0.4141, 0.6687], ["O", 0.8398, 0.489, 0.8225], ["Hf", 0.6955, 0.4697, 0.1993], ["N", 0.8422, 0.0524, 0.5799], ["Mg", 0.359, 0.2312, 0.5394], ["Mg", 0.7124, 0.4449, 0.7318], ["Mg", 0.5022, 0.655, 0.3441], ["O", 0.3494, 0.2761, 0.3734], ["N", 0.0148, 0.977, 0.8285], ["Mg", 0.1718, 0.0609, 0.8559], ["N", 0.953, 0.2378, 0.9912], ["O", 0.5497, 0.7273, 0.4814], ["Mg", 0.1116, 0.8656, 0.7463], ["O", 0.1193, 0.0805, 0.513], ["O", 0.7802, 0.0728, 0.3015], ["Mg", 0.6762, 0.6649, 0.5658], ["Mg", 0.0789, 0.2283, 0.5896], ["Mg", 0.5146, 0.6658, 0.0313], ["O", 0.7411, 0.9338, 0.8361], ["N", 0.9744, 0.3712, 0.5152], ["Mg", 0.8043, 0.7798, 0.0693], ["Mg", 0.4681, 0.008, 0.4261], ["O", 0.1686, 0.5961, 0.5354], ["Mg", 0.661, 0.4279, 0.4564], ["N", 0.9621, 0.246, 0.7271], ["Mg", 0.7695, 0.2613, 0.079], ["O", 0.7425, 0.82, 0.25], ["Mg", 0.1673, 0.0554, 0.3464], ["Mg", 0.3094, 0.0344, 0.0693], ["Mg", 0.4972, 0.3935, 0.0919], ["Mg", 0.1703, 0.5853, 0.7039], ["Mg", 0.9585, 0.1342, 0.2795], ["N", 0.0187, 0.9663, 0.2964], ["O", 0.3458, 0.8013, 0.6011], ["O", 0.3884, 0.0829, 0.9269], ["N", 0.6282, 0.3083, 0.1952], ["Mg", 0.18, 0.6002, 0.3644], ["O", 0.179, 0.7207, 0.8089], ["O", 0.2863, 0.5873, 0.0272], ["O", 0.7201, 0.2604, 0.478], ["O", 0.5646, 0.4509, 0.7875], ["N", 0.4492, 0.7235, 0.8787], ["Hf", 0.2402, 0.3223, 0.2478], ["Mg", 0.9802, 0.9755, 0.4923], ["O", 0.6169, 0.9541, 0.519], ["Mg", 0.3468, 0.8226, 0.772], ["Mg", 0.6224, 0.0383, 0.2475], ["Mg", 0.5213, 0.1456, 0.0268], ["Mg", 0.5959, 0.2525, 0.5963], ["Mg", 0.3648, 0.8511, 0.2584], ["O", 0.5968, 0.0077, 0.0907], ["Mg", 0.242, 0.7462, 0.0735], ["O", 0.6945, 0.1851, 0.9479], ["Mg", 0.8747, 0.5223, 0.5267], ["N", 0.0158, 0.6887, 0.3538], ["O", 0.2217, 0.3138, 0.5901], ["N", 0.1236, 0.4612, 0.8209], ["Mg", 0.0797, 0.9211, 0.1063], ["O", 0.7129, 0.2785, 0.7193], ["O", 0.7968, 0.4273, 0.0637], ["O", 0.2014, 0.327, 0.0726], ["N", 0.3499, 0.5442, 0.7043], ["O", 0.0806, 0.7656, 0.0503], ["Mg", 0.2484, 0.3586, 0.7477], ["Hf", 0.9614, 0.3989, 0.3452], ["Hf", 0.6007, 0.8186, 0.8457], ["O", 0.7244, 0.5091, 0.583], ["Mg", 0.3398, 0.6397, 0.5507], ["Mg", 0.8288, 0.6485, 0.7598], ["O", 0.3807, 0.4229, 0.2089], ["Mg", 0.3147, 0.6132, 0.866], ["Mg", 0.4756, 0.2276, 0.2688], ["Mg", 0.8576, 0.5557, 0.982], ["N", 0.8921, 0.2855, 0.2377], ["O", 0.4561, 0.7173, 0.1876], ["O", 0.4732, 0.2986, 0.9672], ["Mg", 0.1463, 0.4296, 0.5036], ["Mg", 0.5871, 0.8436, 0.1563], ["Mg", 0.5166, 0.6042, 0.7687], ["Mg", 0.7356, 0.2382, 0.3125]]}, "structure_after_r2scan": {"lattice_angstrom": [[11.595, 0.027, -0.027], [0.027, 12.052, -0.008], [-0.027, -0.008, 11.836]], "sites_fractional": [["O", 0.2128, 0.2094, 0.8513], ["O", 0.0812, 0.8579, 0.5749], ["N", 0.4418, 0.2431, 0.7051], ["Mg", 0.4313, 0.4359, 0.3763], ["O", 0.5053, 0.3774, 0.517], ["Mg", 0.5112, 0.8435, 0.5937], ["Mg", 0.0353, 0.7042, 0.5346], ["O", 0.587, 0.5319, 0.0914], ["O", 0.3772, 0.1692, 0.1395], ["O", 0.6495, 0.7785, 0.0157], ["Mg", 0.5583, 0.2992, 0.833], ["Mg", 0.0628, 0.2811, 0.8611], ["Mg", 0.657, 0.8359, 0.4024], ["O", 0.3554, 0.5848, 0.3852], ["Mg", 0.3192, 0.235, 0.9805], ["Mg", 0.9437, 0.0705, 0.7143], ["O", 0.557, 0.1301, 0.3647], ["Hf", 0.2429, 0.9487, 0.5558], ["Mg", 0.7027, 0.9722, 0.6718], ["Mg", 0.0968, 0.1943, 0.0909], ["Hf", 0.405, 0.0686, 0.7511], ["O", 0.3748, 0.0672, 0.5579], ["Mg", 0.0545, 0.6747, 0.9235], ["O", 0.8869, 0.7122, 0.906], ["O", 0.2793, 0.8921, 0.1292], ["Mg", 0.7137, 0.0781, 0.4632], ["N", 0.8778, 0.9436, 0.0552], ["O", 0.584, 0.5096, 0.334], ["Mg", 0.9672, 0.0649, 0.9696], ["O", 0.8618, 0.6454, 0.1471], ["O", 0.1259, 0.1884, 0.2558], ["N", 0.2592, 0.968, 0.7412], ["Mg", 0.8232, 0.2462, 0.8496], ["N", 0.2761, 0.9244, 0.3859], ["Mg", 0.8916, 0.8768, 0.8877], ["O", 0.5276, 0.9067, 0.2996], ["Mg", 0.9774, 0.4388, 0.7274], ["Mg", 0.9652, 0.3815, 0.0846], ["Mg", 0.3396, 0.5845, 0.1915], ["Mg", 0.7253, 0.0176, 0.9874], ["Mg", 0.0442, 0.6474, 0.1617], ["Mg", 0.8571, 0.942, 0.2287], ["Mg", 0.1765, 0.4688, 0.9821], ["N", 0.8228, 0.5075, 0.3496], ["O", 0.2106, 0.6886, 0.2281], ["Hf", 0.8513, 0.6773, 0.3201], ["Mg", 0.1269, 0.8289, 0.3251], ["N", 0.5203, 0.9391, 0.742], ["O", 0.9546, 0.6088, 0.647], ["O", 0.0293, 0.5317, 0.0343], ["O", 0.7854, 0.7349, 0.4656], ["N", 0.1283, 0.4376, 0.3214], ["O", 0.1421, 0.0543, 0.0287], ["Mg", 0.8369, 0.2449, 0.5999], ["N", 0.6639, 0.7148, 0.728], ["Mg", 0.4508, 0.4278, 0.6649], ["O", 0.8441, 0.4924, 0.8222], ["Hf", 0.6984, 0.4652, 0.2005], ["N", 0.8391, 0.0529, 0.581], ["Mg", 0.3587, 0.2345, 0.5345], ["Mg", 0.7142, 0.445, 0.734], ["Mg", 0.5049, 0.6505, 0.3428], ["O", 0.3471, 0.2803, 0.3698], ["N", 0.0147, 0.974, 0.829], ["Mg", 0.1716, 0.0518, 0.8602], ["N", 0.9518, 0.2342, 0.993], ["O", 0.5462, 0.7272, 0.4792], ["Mg", 0.1111, 0.8615, 0.7457], ["O", 0.1149, 0.0807, 0.5128], ["O", 0.7773, 0.0713, 0.3024], ["Mg", 0.6752, 0.665, 0.5651], ["Mg", 0.0747, 0.2284, 0.5876], ["Mg", 0.5201, 0.6666, 0.0318], ["O", 0.742, 0.9389, 0.838], ["N", 0.9702, 0.3726, 0.5222], ["Mg", 0.8104, 0.7784, 0.0703], ["Mg", 0.4621, 0.0071, 0.4241], ["O", 0.1691, 0.5934, 0.5348], ["Mg", 0.6605, 0.4273, 0.458], ["N", 0.9598, 0.2397, 0.7287], ["Mg", 0.7782, 0.2612, 0.082], ["O", 0.745, 0.8177, 0.2495], ["Mg", 0.1675, 0.0561, 0.3454], ["Mg", 0.3185, 0.0299, 0.0694], ["Mg", 0.4956, 0.3963, 0.0913], ["Mg", 0.1793, 0.5754, 0.7039], ["Mg", 0.954, 0.1329, 0.2819], ["N", 0.0187, 0.9677, 0.2962], ["O", 0.3449, 0.8071, 0.5978], ["O", 0.3957, 0.0816, 0.9263], ["N", 0.6239, 0.309, 0.1943], ["Mg", 0.178, 0.6002, 0.3636], ["O", 0.1742, 0.7154, 0.8085], ["O", 0.2892, 0.59, 0.0231], ["O", 0.7153, 0.2593, 0.4799], ["O", 0.5632, 0.4573, 0.7882], ["N", 0.4525, 0.7298, 0.8803], ["Hf", 0.2337, 0.326, 0.2464], ["Mg", 0.9773, 0.9757, 0.4917], ["O", 0.6149, 0.9521, 0.516], ["Mg", 0.3533, 0.8258, 0.7684], ["Mg", 0.6177, 0.0367, 0.2474], ["Mg", 0.5284, 0.1506, 0.0244], ["Mg", 0.5904, 0.2574, 0.6003], ["Mg", 0.3675, 0.8478, 0.2612], ["O", 0.5947, 0.0075, 0.0911], ["Mg", 0.2464, 0.748, 0.0734], ["O", 0.6958, 0.1821, 0.9545], ["Mg", 0.874, 0.5238, 0.5287], ["N", 0.0178, 0.6933, 0.3563], ["O", 0.2194, 0.3114, 0.5865], ["N", 0.136, 0.4431, 0.8117], ["Mg", 0.0751, 0.9213, 0.1075], ["O", 0.7077, 0.2815, 0.7233], ["O", 0.8047, 0.4263, 0.0674], ["O", 0.1895, 0.3286, 0.0719], ["N", 0.3603, 0.5659, 0.6994], ["O", 0.081, 0.7682, 0.0531], ["Mg", 0.2588, 0.3266, 0.7471], ["Hf", 0.9552, 0.3935, 0.3496], ["Hf", 0.6039, 0.8219, 0.846], ["O", 0.7206, 0.5102, 0.5851], ["Mg", 0.3427, 0.6482, 0.5469], ["Mg", 0.8322, 0.6491, 0.7604], ["O", 0.3744, 0.425, 0.2051], ["Mg", 0.319, 0.6223, 0.8635], ["Mg", 0.4721, 0.228, 0.2653], ["Mg", 0.8583, 0.5551, 0.9834], ["N", 0.8863, 0.2827, 0.242], ["O", 0.4607, 0.7155, 0.1883], ["O", 0.4685, 0.3011, 0.9683], ["Mg", 0.1451, 0.4305, 0.5055], ["Mg", 0.5884, 0.8439, 0.1555], ["Mg", 0.5218, 0.6113, 0.767], ["Mg", 0.7261, 0.2343, 0.3137]]}, "run_times": ["r²SCAN and HSE06 on the channel's crystal in our DFT code (4 atoms): 11 s on 16 vCPUs (Intel Xeon).", "melt, quench and vibrations of the glass with PET-MAD, 6 runs (135 atoms): 2,556 to 2,738 s each on 4 vCPUs (AMD EPYC).", "r²SCAN relaxation of the glass in our DFT code, 6 runs (135 atoms): 140 to 1,741 s each on 16 vCPUs (AMD EPYC, Intel Xeon).", "levels of the glass in our DFT code, once with HSE06 and twice with dielectric-dependent PBE0, 6 runs (135 atoms): 454 to 996 s each on 16 vCPUs (AMD EPYC, Intel Xeon).", "melt and quench of the insulator on the channel with PET-MAD, 10 runs (313 atoms): 1,336 to 3,132 s each on 16 vCPUs (AMD EPYC).", "r²SCAN relaxation of the stack in our DFT code, 10 runs (403 atoms): 524 to 1,206 s each on 16 vCPUs (AMD EPYC, Intel Xeon)."]}